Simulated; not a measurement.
{"formula": "WMo5Al2", "space_group": "P-4m2", "property": "surface energy and work function", "of": {"face": "(1 0 0)", "terminations": ["half a plane of Mo, with WMoAl at 1.23 Å beneath it as cut", "half a plane of Mo, with Mo2Al at 1.24 Å beneath it as cut"]}, "method": {"name": "r²SCAN on a slab", "program": "dft", "known_error": "In our r²SCAN tests, work functions were 0.2 eV too low on average and up to 0.7 (37 faces of 16 crystals), and five elements' mean surface energies within 21% of measurement; compounds' are untested."}, "notes": ["The surface stress is rough: in our test on one face of a metal, it went from 0.8 to 1.9 N/m with the mesh and the thickness.", "The cut leaves half of one plane on each side, and a face that ends in a whole plane can have very different values.", "The cut breaks 24.4 Mo–Mo (2.47 to 3.05 Å), 20.4 Mo–Al (2.76 to 2.78 Å), 12.2 W–Mo (3.02 Å) and 4.1 W–Al (2.77 Å) bonds per nm², for the two new faces together.", "The slab's two sides differ, so its energy and stress are their means, and any pair of numbers is in the order of the terminations.", "The slab is bare and stoichiometric. A learned potential (PET-OMat) chose its cut and starting positions, from which r²SCAN relaxed it, with its middle held. A reconstruction may have been missed, and no other thickness was tried.", "The values leave out spin–orbit coupling."], "structure": {"cell": {"a": 4.939, "c": 4.973}, "sites": [["W", "1a", 0, 0, 0], ["Mo", "1d", 0, 0, 0.5], ["Mo", "4k", 0.2497, 0.5, 0.2484], ["Al", "2g", 0, 0.5, 0.7483]], "relaxed_in": "r²SCAN", "starting_structure": "a calculated one from the Open Quantum Materials Database", "slab": {"atoms": 48, "thickness_A": 14.8, "surface_cell": {"a": 7.01, "b": 7.01, "gamma": 89.6}}}, "values": {"mean_surface_energy_J_per_m2": 2.99, "work_function_eV": [4.37, 4.26], "mean_tensile_surface_stress_averaged_over_directions_N_per_m": 2.3, "outer_atoms_move_out_from_slab_middle_A": [{"Mo": -0.16}, {"Mo": -0.15}]}, "ground_state": {"method": "r²SCAN", "program": "dft", "energy_above_hull_meV_per_atom": 5, "magnetic_order": "none"}, "notes_on_the_results": {"notes": ["Another cut of this face gives 3.0 J/m², as the mean of its two sides."]}, "run_times": {"this_property": ["The learned potential PET-OMat, first guess at the structure, which DFT may not use (8 atoms): 12 s on 4 vCPUs (AMD EPYC).", "The learned potential PET-OMat, screening and relaxations of candidate slabs, 3 runs (at most 112 atoms): from 52 s (1 face) to 3.1 min (12 faces) on 16 vCPUs (AMD EPYC), summing to 4.8 min.", "r²SCAN relaxation in a fixed cell, 6 runs (cell with vacuum): from 32 s (24 atoms, 64 k-points, 5 steps) to 5.6 min (48 atoms, 36 k-points, 10 steps) on 16 vCPUs, summing to 10 min.", "r²SCAN single point, 8 runs: from 31 s (24 atoms, 88 k-points, cell with vacuum) to 2.9 min (48 atoms, 64 k-points, cell with vacuum) on 16 vCPUs, summing to 9.1 min.", "r²SCAN single point, 3 runs (8 atoms): from 20 s (1,694 k-points) to 40 s (1,672 k-points) on 4 vCPUs (AMD EPYC), summing to 86 s.", "Together these used 6.5 vCPU-hours.", "These runs were for 6 cuts of its faces together."]}}